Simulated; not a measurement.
{"formula": "Sn3Ge", "space_group": "P-4m2", "property": "vacancy", "of": {"defect": "Sn vacancy", "site": ["Sn", "1a", 0, 0, 0], "charge": 0}, "method": {"name": "r²SCAN supercell, relaxed in a fixed cell", "program": "dft", "known_error": "In 25 pure metals the vacancy's energy was 0.3 eV from the measured one on average and up to 1.1 eV off; no alloy or metallic compound was checked, and of magnetic compounds only two oxides, whose O vacancies were 0.3 and 0.9 eV too high."}, "notes": ["It is in a supercell of 48 atoms that repeats every 11.9 Å.", "Its cell was run without spin, so no moment was looked for. The defect shifts the Fermi level of so small a cell, so the energy can lie 0.5 eV above a lone defect's.", "An element's sites are numbered in the order in which the structure lists them.", "The values leave out spin–orbit coupling.", "The remaining notes are on the crystal's structure and ground state.", "r²SCAN puts grey tin, the reference for Sn, about 0.1 eV per atom too far below white tin, the metal (against the real difference in Mehl et al., arXiv:2010.07168). So a metal's formation energy can be about 0.1 eV too high for each Sn atom, as our fit to measured intermetallics also finds, with a wide scatter. That changes its energy above the hull only where elemental Sn is a competing phase."], "caution": "Some of these results are doubtful; see the notes after them.", "structure": {"cell": {"a": 4.486, "c": 6.37}, "sites": [["Sn", "1a", 0, 0, 0], ["Sn", "2g", 0, 0.5, 0.266], ["Ge", "1c", 0.5, 0.5, 0.5]], "relaxed_in": "r²SCAN", "starting_structure": "an ordered model of a disordered alloy, made by putting other elements into a structure from the Materials Project or the Crystallography Open Database and relaxing it with the learned potential PET-OMat"}, "values": {"formation_energy_with_its_atom_put_in_its_element_eV": 1.75, "the_same_with_no_atom_moved_eV": 2.69, "element_as": "grey Sn (space group Fd-3m)", "change_of_net_moment_muB": null}, "ground_state": {"method": "r²SCAN", "program": "dft", "energy_above_hull_meV_per_atom": 40, "magnetic_order": "none"}, "notes_on_the_results": {"notes": ["Of the sites that DFT relaxed, the cheapest is Sn1.", "Relaxing moves the nearest atoms: 4 Sn by 0.43 Å inwards on average. The distances that shorten by 0.4 Å or more, to under 3.6 Å, are 1 Sn–Sn from 4.49 to 3.39 Å and 1 Sn–Sn from 4.49 to 3.50 Å.", "A learned potential (PET-OMat) gave DFT its first guess, and found no other low minimum by pushing the atoms around this vacancy. From the undistorted crystal, DFT reached the same energy. Sn2 doesn't count, since on relaxing a neighbour moves into the vacancy.", "The crystal lies above a mixture that has elemental Sn, so Sn's chemical potential in it may be above the element's, which would raise the energy by as much."]}, "run_times": {"this_property": ["The learned potential PET-OMat, relaxations of a supercell with a vacancy (47 atoms, 2 defect positions): 29 s on 16 vCPUs (Intel Xeon).", "r²SCAN relaxation in a fixed cell, 6 runs (12 k-points): from 52 s (47 atoms, 5 steps) to 2.5 min (47 atoms, 13 steps) on 16 vCPUs (AMD EPYC), summing to 8.8 min.", "r²SCAN single point, 4 runs: from 26 s (4 atoms, 1,152 k-points) to 2.7 min (47 atoms, 96 k-points) on 16 vCPUs (AMD EPYC), summing to 4.2 min.", "r²SCAN single point (4 atoms, 144 k-points): 10 s on 4 vCPUs (AMD EPYC).", "Together these used 3.6 vCPU-hours.", "Its runs, timed or not, include those on the perfect crystal, but not any shared ones behind its element's energy."]}}